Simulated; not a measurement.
{"formula": "BiMgRuO6", "space_group": "P-31c", "property": "band gap and magnetic moments under pressure", "method": {"name": "r²SCAN, from cells of slightly less and more volume with the shape and atoms relaxed, at 0 K", "program": "dft", "known_error": "In our tests of r²SCAN on nine mostly stiff crystals without moments, the gap's dE/d ln V was on average 1.0 eV from the measured one and its dE/dP 7 meV per GPa, though a soft crystal's error per GPa can be many times that, and those tests say nothing of a magnet's slopes."}, "notes": ["The slopes leave out spin–orbit coupling, which can change them.", "The remaining notes are on the crystal's structure and ground state.", "The magnetic orders were compared without spin–orbit coupling, which is strong on Ru, and can change which is lowest.", "r²SCAN can choose the wrong magnetic order, or give one to a crystal that really has none."], "caution": "Some of these results are doubtful; see the notes after them.", "values": {"gap_slope_with_pressure_meV_per_GPa": -7.9, "gap_slope_with_log_volume_eV": 0.88, "least_direct_gap_slope_with_log_volume_eV": 1.33, "log_moment_slope_with_log_volume": 0.25, "hydrostatic_bulk_modulus_GPa": 111}, "structure": {"cell": {"a": 5.284, "c": 8.852}, "sites": [["Bi", "2c", "1/3", "2/3", 0.25], ["Mg", "2b", 0, 0, 0], ["Ru", "2d", "2/3", "1/3", 0.25], ["O", "12i", 0.0273, 0.3596, 0.629]], "relaxed_in": "r²SCAN", "starting_structure": "a calculated one from the Alexandria database"}, "ground_state": {"method": "r²SCAN", "program": "dft", "energy_above_hull_meV_per_atom": 80, "band_gap_eV": 0.57, "band_gap_with_spin_orbit_eV": 0.58, "magnetic_order": "antiferromagnetic", "kind_of_order_is_decided_in_this_method": false}, "notes_on_the_results": {"notes": ["With 2% less and more volume (steps of 0.02 in ln V), and the shape and atoms relaxed, in the same magnetic order, the pressure changes by +2.35 and −2.11 GPa, which is a bulk modulus of 111 GPa. Each 1% of volume changes a by 0.17% and c by 0.66%.", "The r²SCAN gap changes by −18 meV when squeezed and by +17 meV when stretched, so dE/d ln V is 0.88 eV and dE/dP is −7.9 meV per GPa.", "The least direct gap changes by −27 meV when squeezed and by +26 meV when stretched, so its dE/d ln V is 1.33 eV and its dE/dP is −11.9 meV per GPa.", "The integral of the spin density's size, which is 0.30 μB per atom, changes by −0.52% when squeezed and by +0.49% when stretched, so d ln m/d ln V is 0.25.", "A slope of under 1 eV in the volume is within the method's error, so even its sign is unsure.", "The remaining notes are on the crystal's structure and ground state.", "The magnetic order is undecided, since the states that were compared may fill their orbitals differently.", "The ground state's band edges weren't searched for again with spin–orbit coupling, so its gap with that may be too wide.", "Without a U, the gap in r²SCAN of a compound with moments on an open d shell can be several times too narrow."]}, "run_times": {"this_property": ["r²SCAN relaxation in a fixed cell, 7 runs (36 atoms, 90 k-points, spin-polarised): from 85 s to 2.5 min (both of those: 5 steps) on 16 vCPUs, summing to 13 min.", "r²SCAN single point with band energies, 3 runs (36 atoms, 90 k-points, bands at 58 k-points, spin-polarised): 38 s to 2.3 min each on 16 vCPUs, summing to 3.8 min.", "Together these used 4.5 vCPU-hours."]}}